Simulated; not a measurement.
{"title": "H• breaking the Si–Ge back bond of (*Ge)₂SiH₂, from the Si side, on Si₀.₅Ge₀.₅(100)-(2×1), with one H on each dimer atom (after 1 H₂), at site 4", "sort": "a radical's attack on a back bond", "process": "chemical etching, by neutral molecules or atoms in a vacuum, with no ions, light or solvent", "equation": "(*Ge)₂SiH₂ + H(g) → (*Ge)SiH₃ + *Ge•", "notation": "A star marks an atom that is bound to the rest of the solid, a dot a dangling bond, and (g) one molecule or atom in the gas.", "surface": "Si₀.₅Ge₀.₅(100)-(2×1), with one H on each dimer atom. The surface had already been through (*Ge)₂(*GeH)SiH + H₂(g) → (*Ge)₂SiH₂ + *GeH₂. Each earlier step gave the lowest such product that a search found, whatever its barrier.", "molecules": ["H, hydrogen atom"], "series": [{"series": "A radical breaks one of a surface atom's bonds (the etchant: H; the atom's end groups: H₂; the atom's bonds to the solid: 2; the atom that the radical attacks: the reacting one; the earlier steps: 1 × H₂; the kind of bond: one to the solid)", "what_changes": "the surface and its site, and where an atom has unlike bonds the one that breaks", "here": "Si₀.₅Ge₀.₅(100)-(2×1), with one H on each dimer atom; site 4; (*Ge)₂SiH₂; bond to *Ge (a back bond)"}, {"series": "A radical breaks one of a surface atom's bonds (the etchant: H; the surface: Si₀.₅Ge₀.₅(100)-(2×1), with one H on each dimer atom; the site: 4; the atom's end groups at first: H; the atom that the radical attacks: the reacting one; the kind of bond: one to the solid; the earlier steps' gas: H₂)", "what_changes": "the number of earlier steps on that atom, and where an atom has unlike bonds the one that breaks", "here": "1, (*Ge)₂SiH₂, bond to *Ge (a back bond)"}], "method": {"slab": "The slab was cut from the bulk crystal, with 7 atomic layers and an H-capped back. The lowest 2 layers and their H are held. For this record DFT relaxed all but the 32 held atoms of the slab's 82 (Ge₂₈Si₂₈H₂₆), in a periodic cell of 11.07 by 11.07 Å at 90° (1.22 nm²) that is 25 Å high.", "dft": "Plane-wave PAW DFT, with a cutoff of 510 eV (around which the plane waves fade out), a 2×2 mesh of k-points shifted from Γ by 0.5 and 0.5 of a step, Gaussian smearing of 0.01 eV and a dipole correction. Each gas is one molecule in a box, at the same cutoff. Structures were converged on r²SCAN+rVV10's own forces, to 0.03 eV/Å unless a doubt says otherwise, by our optimiser, in which a learned potential only chooses the next point. Each energy is then a single point with a search for lower electronic states, magnetic ones included. The values in HSE06-D3(BJ), rev-vdW-DF2 and RPBE are such single points on r²SCAN+rVV10's structures, and not those methods' own minima or saddles. RPBE has no dispersion term, so can put a state that dispersion binds, as it does a large adsorbed molecule, far too high.", "search": "Paths were searched with the potential PET-MAD (PET-MAD-S 1.6, learned from r²SCAN without spin), with D3(BJ) added. From 2 choices of reacting atoms it relaxed 80 poses with the bonds half made, tried to climb from 8 of them to saddles, and drove the bonds from 10 other starts, and found 5 paths, repeats included. The lowest paths, if any, were then tried in DFT. A lower path, or another reaction altogether, may exist. Any barrier between the gas and the path's start wasn't searched for in DFT. Beside those counts, a second search from 26 new starts, with another learned potential, offered DFT no further path. Paths that begin after some other reaction were refused. That was so for 5 of the first search's tries, so another reaction may come first. The lowest product was also sought by a second search, from new starts. Products with no other broken bond were also sought from every side of the bond. The searches for paths gave DFT none of this step. In a further try DFT led the etchant to the bond along 5 open lines, which PET-MAD had helped to choose. On a line, one of the etchant's atoms was held near points 0.2 Å apart while the rest relaxed roughly, and was then let go. Saddles were sought freely from the humps of any line that ended as asked. Of 5 starts, 5 gave the step's new bonds with no other change, and none took the etchant to another atom or bond. The path that is given came from that try.", "clusters": "A value “on a cluster” is the slab's in HSE06-D3(BJ), plus the named method's less HSE06-D3(BJ)'s on H15Ge3Si3, which is cut from each structure around the reacting atoms, with H on its 11 cut bonds. A gas is its own cluster. Those runs are the DFT code's, all-electron and scalar-relativistic, with the functionals in x2c-TZVPPall with added diffuse functions, and with no counterpoise correction. CCSD(T) is on restricted Hartree–Fock orbitals, with a frozen core and frozen natural orbitals, in x2c-TZVPPall, and MP2 adds the step to x2c-QZVPPall with diffuse functions, without extrapolating. Whatever the cluster leaves out, such as most of a molecule's binding by dispersion, stays the hybrid's. As a test of the cut, the change from r²SCAN+rVV10 to HSE06-D3(BJ) in the reaction energy differs by 0.01 eV between cluster and slab, or 0% of that value.", "zero_point_terms": "They are harmonic, from the vibrations of 10 atoms at and around the reacting bonds, with all the others held.", "warnings": "The optimiser's points go through the program's interface for dynamics, which can warn of a trajectory's energy whenever the search jumps to an unrelated structure. A real change of electronic state at a given structure shows against its single point, and is then listed as a doubt."}, "known_errors": ["For five abstractions of H from silanes and germane by H or Br atoms in the gas, whose measured activation energies are 0.03 to 0.22 eV, r²SCAN+rVV10 and HSE06-D3(BJ) gave no barrier, and CCSD(T) on r²SCAN+rVV10's paths was 67% too low, so all missed our mark. The highest step of one atom's removal didn't predict the measured activation energies of eight whole etches of Si and SiO₂, and missed our mark. Three of those, all by halogens or their atoms, had a stage for which no path to a stable product was found, and the other five were off by 0.8 eV on average (about 80%).", "In a random 44 steps with a whole barrier, a harder search from another seed moved that by a mean 0.04 eV (3%), and lowered no highest saddle by over 0.05 eV, but in two it found only a barrier 0.3 or 0.5 eV (5 or 48%) higher. Of eight with a partial or stray path, it lowered one by 1.05 eV (75% of those barriers' mean). Of 11 with no barrier, it gave a saddle in one. ", "Energies are electronic ones, extrapolated to no smearing, with no zero-point, thermal or entropy terms and no spin–orbit coupling. They hold for this slab and coverage, and the slab's size wasn't varied for this case.", "A surface that earlier steps prepared may not be in its lowest form. "], "doubts": ["Semilocal DFT spreads an unpaired electron too widely, which usually lowers a radical's barriers, and can remove them.", "The alloy is one random arrangement, with each layer half Ge and every dimer Si–Ge, whereas Ge gathers at a real face."], "reacting_bonds": {"mechanism_searched": "The radical binds to the reacting Si atom, and the bond parts. An attack on the bond's other atom is another step.", "site_and_mechanism": "directly", "bonds_to_form": ["Si53–H83"], "bonds_to_break": ["Si53–Ge45"]}, "outcome": "No barrier was found along this path. DFT followed it to the reacted state. It starts 0.09 eV below the reactants apart, with the gas's nearest atom 2.5 Å from one of the surface's. The etchant was led in along one line, and was let go 1.9 Å from the atom at which it was aimed. From any point to a later one the energy rose by no more than 0.01 eV. A free etchant may well be drawn to another atom first.", "values": [{"quantity": "barrier from the path's start to its end", "definition": "No saddle was found, in r²SCAN+rVV10. The other methods didn't test that.", "eV": {"r²SCAN+rVV10": 0.0}}, {"quantity": "reaction energy", "definition": "The energy of the path's end less that of the reactants apart. It's negative where the step releases energy. The product is the minimum in which this path ends, and may not be the lowest.", "eV": {"r²SCAN+rVV10": -1.25, "CCSD(T) on a cluster": -1.19, "HSE06-D3(BJ)": -1.16, "rev-vdW-DF2": -1.4, "RPBE": -1.22, "ωB97M-V on a cluster": -1.28}, "agreement": "The slab's 3 methods with dispersion agree on the sign, and span 0.24 eV, or 19% of r²SCAN+rVV10's value. RPBE, without dispersion, has the same sign as r²SCAN+rVV10.", "zero_point_term_to_add_eV": {"r²SCAN+rVV10": 0.19}}], "notes": ["A separate search over sites and conformers found no product of this equation alone that lies more than 0.05 eV below this path's.", "rev-vdW-DF2's values are less sure, since the program warned of the path's end (changed spin)."], "states": {"about": "All of these are r²SCAN+rVV10's, unless a key names another method. An atom's number is its place in the cell, and a bonded neighbour is any atom within about 1.3 times the sum of the covalent radii, which at a saddle can be a mere contact. Energies count from the surface before the step, with any arriving gas far away. Stiff vibrations are the harmonic ones above 1300 cm⁻¹, of the atoms around the reacting bonds alone. Bader's charges are left out where their basins were doubtful, and on a slab with covalent bonds between like atoms, where their signs can mislead. Löwdin's are on another scale, and are too positive by the electrons that their orbitals miss, as their mean shows. Atoms' moments are Hirshfeld's. A slab's gap and edges are those of the whole thin slab at its k-points, surface states and underside included, so they aren't the material's own. Those points omit Γ, so they can overstate even the slab's gap, and serve only to compare states. The dipole is the whole cell's, and is positive where its positive end is on top.", "in_order": [{"state": "the surface before the step", "is": "a minimum", "lengths_Å": {"Si53–Ge45": 2.38}, "stiff_vibrations_per_cm": [2054, 2166, 2200], "bonded_neighbours_Å": {"Ge45": "Si53 2.38, Si37 2.40, Si40 2.43, Ge52 2.45", "Si53": "H81 1.49, H77 1.49, Ge46 2.38, Ge45 2.38"}, "loewdin_charges_e": {"Ge45": -0.07, "Si53": 0.32, "mean of all atoms": 0.03}, "gap_eV": {"r²SCAN+rVV10": 1.72, "HSE06-D3(BJ)": 2.12}, "band_edges_from_the_vacuum_eV": {"r²SCAN+rVV10": {"highest_filled": -5.07, "lowest_empty": -3.34}, "HSE06-D3(BJ)": {"highest_filled": -5.27, "lowest_empty": -3.15}}, "dipole_e_Å": 0.01}, {"state": "the arriving gas", "is": "an atom of H", "bonded_neighbours_Å": {"H83": "none"}, "loewdin_charges_e": {"H83": 0.0, "mean of all atoms": 0.0}, "moments_muB": {"molecule": 1.0, "H83": 1.0}}, {"state": "the path's start", "is": "no minimum, but the outer end of the line along which the etchant was led", "energy_eV": -0.09, "lengths_Å": {"Si53–H83": 3.16, "Si53–Ge45": 2.38}}, {"state": "the path's end", "is": "a minimum", "energy_eV": -1.25, "lengths_Å": {"Si53–H83": 1.49, "Si53–Ge45": 3.31}, "stiff_vibrations_per_cm": [2057, 2157, 2188, 2221], "bonded_neighbours_Å": {"Ge45": "Si37 2.38, Si40 2.42, Ge52 2.44", "Si53": "H81 1.48, H77 1.49, H83 1.49, Ge46 2.40", "H83": "Si53 1.49"}, "loewdin_charges_e": {"Ge45": -0.05, "Si53": 0.41, "H83": -0.07, "mean of all atoms": 0.03}, "moments_muB": {"cell": -1.0, "Ge45": -0.46}, "gap_eV": {"r²SCAN+rVV10": 0.63, "HSE06-D3(BJ)": 0.96}, "dipole_e_Å": -0.01}]}, "structures": {"about": "Positions in Å of the reacting groups and the atoms that hold them, with the vacuum along +z. The minima and saddles are r²SCAN+rVV10's. The slab is periodic in its plane, so two bonded atoms may be printed a cell apart.", "the path's start": "Si37 8.32 5.59 12.42; Si40 11.09 2.74 12.55; Ge45 9.66 4.20 13.86; Ge46 12.38 6.96 13.93; Ge52 7.78 3.32 15.16; Si53 11.15 5.42 15.26; H77 12.12 4.44 15.82; H81 10.44 6.06 16.40; H83 13.43 5.83 17.41", "the path's end": "Si37 8.29 5.59 12.38; Si40 11.12 2.75 12.55; Ge45 9.63 4.21 13.78; Ge46 12.39 6.93 13.99; Ge52 7.80 3.36 15.16; Si53 11.82 5.54 15.86; H77 11.95 4.09 15.56; H81 10.52 5.81 16.52; H83 12.91 5.87 16.83"}, "run_times": ["search for the lowest product with the learned potential PET-MAD and D3(BJ), 2 runs (82 to 83 atoms): 172 to 195 s each on 16 vCPUs (Intel Xeon).", "r²SCAN+rVV10 relaxation, with the learned potential PET-MAD choosing the steps, 10 runs (80 to 83 atoms): 28 to 795 s each on 16 vCPUs (AMD EPYC, Intel Xeon).", "r²SCAN+rVV10 single point, with a search for lower electronic states, 14 runs (80 to 83 atoms): 54 to 530 s each on 16 vCPUs (AMD EPYC, AMD EPYC 9755, Intel Xeon, Intel Xeon 6975P-C).", "r²SCAN+rVV10 relaxation of a molecule in the DFT code, with the learned potential PET-MAD choosing the steps, 2 runs (1 to 2 atoms): 10 to 36 s each on 8 vCPUs (AMD EPYC).", "r²SCAN+rVV10 single point of a molecule in the DFT code, with a search for lower electronic states, 2 runs (1 to 2 atoms): 17 to 39 s each on 8 vCPUs (AMD EPYC).", "relaxations with the learned potential PET-MAD and D3(BJ) (82 atoms): 85 s on 8 vCPUs (AMD EPYC).", "search for the step's paths with the learned potential PET-MAD and D3(BJ), 2 runs (83 atoms): 330 to 633 s each on 16 vCPUs (AMD EPYC).", "starts for a second search with the learned potential PET-MAD and D3(BJ), 2 runs (83 atoms): 89 to 143 s each on 8 vCPUs (AMD EPYC).", "searches for saddles and their ends with a learned potential, and not DFT, 2 runs (83 atoms): 58 to 101 s each on one shared H100.", "r²SCAN+rVV10 search for saddles and their ends in the DFT code, with the learned potential PET-MAD choosing the steps, 2 runs (83 atoms): 733 to 2,139 s each on 16 vCPUs (AMD EPYC).", "rev-vdW-DF2 single point of a molecule in the DFT code, with a search for lower electronic states (1 atoms): 11 s on 8 vCPUs (AMD EPYC).", "RPBE single point of a molecule in the DFT code, with a search for lower electronic states (1 atoms): 8 s on 8 vCPUs (AMD EPYC).", "HSE06-D3(BJ) single point of a molecule in the DFT code, with a search for lower electronic states (1 atoms): 8 s on 8 vCPUs (AMD EPYC).", "rev-vdW-DF2 single point, with a search for lower electronic states, 4 runs (82 to 83 atoms): 93 to 202 s each on 16 vCPUs (AMD EPYC, AMD EPYC 9755, Intel Xeon).", "RPBE single point, with a search for lower electronic states, 4 runs (82 to 83 atoms): 96 to 190 s each on 16 vCPUs (AMD EPYC, AMD EPYC 9755, AMD EPYC 9R45).", "HSE06-D3(BJ) single point, with a search for lower electronic states, 4 runs (82 to 83 atoms): 460 to 801 s each on 16 vCPUs (AMD EPYC, Intel Xeon).", "r²SCAN+rVV10 force constants by finite differences in the DFT code, 6 runs (82 to 83 atoms): 589 to 3,135 s each on 16 vCPUs (AMD EPYC, AMD EPYC 9755, Intel Xeon).", "r²SCAN+rVV10 force constants by finite differences in the DFT code (1 atoms): 29 s on 8 vCPUs (AMD EPYC).", "single points on a second search's paths with the learned potential PET-MAD and D3(BJ) (83 atoms): 25 s on 4 vCPUs (AMD EPYC).", "single points of a molecule or a capped cluster in HSE06-D3(BJ), ωB97M-V, r²SCAN+rVV10, in a triple-zeta basis, in the DFT code, 4 runs (1 to 21 atoms): 4 to 91 s each on 8 vCPUs (AMD EPYC, Intel Xeon).", "CCSD(T) of a molecule or a capped cluster in a triple-zeta basis, with MP2 in a quadruple-zeta one, in the DFT code, 3 runs (20 to 21 atoms): 186 to 1,097 s each on 16 vCPUs (AMD EPYC, Intel Xeon).", "CCSD(T) of a molecule or a capped cluster in a triple-zeta basis, with MP2 in a quadruple-zeta one, in the DFT code (1 atoms): 3 s on 8 vCPUs (AMD EPYC).", "search for open lines to the bond with the learned potential PET-MAD and D3(BJ) (83 atoms): 372 s on 16 vCPUs (AMD EPYC).", "r²SCAN+rVV10 search for a direct attack in the DFT code, with the learned potential PET-MAD choosing the steps, 5 runs (83 atoms): 578 to 1,219 s each on 16 vCPUs (AMD EPYC, Intel Xeon).", "first guesses at the step's saddles with the learned potential PET-MAD and D3(BJ) (83 atoms): 141 s on 16 vCPUs (AMD EPYC).", "relaxations with a learned potential, and not DFT (83 atoms): 28 s on one shared H100.", "checks of the proposed structures with the learned potential PET-MAD and D3(BJ) (83 atoms): 18 s on 8 vCPUs (AMD EPYC).", "search for an intact product with the learned potential PET-MAD and D3(BJ) (83 atoms): 379 s on 16 vCPUs (AMD EPYC)."]}